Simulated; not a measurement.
{"formula": "TlOsHCl6", "space_group": "Cm", "property": "band gap", "method": {"name": "HSE06, without phonons or spin–orbit coupling", "program": "dft", "known_error": "In our one test on a magnet of a 4d or 5d metal HSE06's gap was about 2 eV wider than the measured one, and in 44 magnetic insulators of 3d metals it missed by 0.7 eV on average."}, "notes": ["Whether the gap is direct is judged in the zone of the magnetic cell, which is twice as large as the crystal's primitive cell and folds its bands.", "Spin–orbit coupling, which is left out, may change this gap.", "The remaining notes are on the crystal's structure and ground state.", "The magnetic orders were compared without spin–orbit coupling, which is strong on Os, and can change which is lowest.", "r²SCAN+rVV10 can choose the wrong magnetic order, or give one to a crystal that really has none."], "values": {"band_gap_eV": 1.55, "gap_type": "indirect", "least_direct_gap_eV": 1.64, "band_gap_with_spin_orbit_eV": null}, "structure": {"cell": {"a": 11.276, "b": 6.862, "c": 5.982, "beta": 98.6}, "sites": [["Tl", "2a", 0, 0, 0], ["Os", "2a", 0.3855, 0, 0.2731], ["H", "2a", 0.3751, 0, 0.7601], ["Cl", "2a", 0.2751, 0, 0.5789], ["Cl", "2a", 0.4948, 0, 0.9687], ["Cl", "4b", 0.0102, 0.2581, 0.4486], ["Cl", "4b", 0.2603, 0.2401, 0.0938]], "relaxed_in": "r²SCAN+rVV10", "starting_structure": "a calculated one from the Alexandria database"}, "ground_state": {"method": "r²SCAN+rVV10", "program": "dft", "energy_above_hull_meV_per_atom": 55, "band_gap_eV": 0.48, "band_gap_with_spin_orbit_eV": 0.4, "magnetic_order": "antiferromagnetic"}, "notes_on_the_results": {"notes": ["HSE06 with spin–orbit coupling isn't set up here for magnets. The change that the coupling makes in r²SCAN+rVV10 would leave a gap of 1.47 eV, but what it does to this partly filled shell there needn't hold in HSE06.", "The remaining notes are on the crystal's structure and ground state.", "The crystal's relaxation began in space group P1 with 9 atoms in the primitive cell, and ended within 0.03 Å of the higher symmetry of space group Cm."]}, "run_times": {"this_property": ["HSE06 single point with band energies (18 atoms, 18 k-points, bands at 7 k-points, spin-polarised): 1.7 min on 16 vCPUs (Intel Xeon)."]}}